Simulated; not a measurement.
{"formula": "CaCu2Ga5", "space_group": "Immm", "property": "relaxed structure and formation energy", "method": {"name": "r²SCAN", "program": "dft", "known_error": "On alloys and other crystals with few anions or none in our tests, it missed measured formation enthalpies by 0.05 eV per atom and volumes by 1.5% on average. Its competing phases and elements may have used any of our builds. Put on one zero, their energies agreed within 0.13 meV per atom in nine of ten, but about one magnetic run in fifty ended in another state."}, "notes": ["A learned potential took the relaxation's first steps, and DFT finished it. No distortion of lower symmetry was looked for, except any that an order of spins or orbitals brings, so the crystal may be unstable against one.", "The hull is built from a list of measured and predicted phases of these elements, in the same method. Most of those were relaxed by a learned potential and then loosely by DFT, which in a few left the potential's cell as it was.", "In our tests the cohesive energies of 22 transition metals missed by 0.4 eV per atom on average, and a compound carries its elements' errors in proportion.", "The states at the Fermi level are averaged over about 0.1 eV.", "A label such as Ga1 counts that element's sites, in the structure's order.", "The formation energy is relative to fcc Ca, fcc Cu and α-Ga.", "Our list of phases has no other structure of this formula, so none was compared."], "values": {"formation_energy_eV_per_atom": -0.282, "energy_above_hull_meV_per_atom": 33, "cohesive_energy_eV_per_atom": 3.29, "band_gap_eV": 0.0, "states_at_fermi_level_per_eV_per_atom": 0.25, "unenhanced_sommerfeld_coefficient_mJ_per_K2_per_mol_of_atoms": 0.59, "density_g_per_cm3": 6.29, "volume_Å3_per_atom": 17.03, "magnetic_order": "none", "dimensions_of_bonding": 3, "is_polar": false, "nearest_neighbours_Å": {"Cu–Ga": 2.39, "Ca–Cu": 3.16}, "neighbours": {"Ca": "4 Cu at 3.16 Å and 10 Ga (8 at 3.29 and 2 at 3.55 Å)", "Cu": "7 Ga (1 at 2.39, 2 at 2.41 and 4 at 2.58 Å) and 2 Ca at 3.16 Å", "Ga1": "2 Cu at 2.39 Å (180° apart), 8 Ga at 2.80 Å and 2 Ca at 3.55 Å", "Ga2": "3 Cu (1 at 2.41 and 2 at 2.58 Å), 6 Ga at 2.72 to 2.91 Å and 2 Ca at 3.29 Å"}, "shortest_distances_of_other_pairs_Å": {"Ca–Ca": 3.96, "Cu–Cu": 3.96}, "lowest_mixture_of_other_formulas": [{"formula": "Ca2CuGa7", "space_group": "P4mm", "share_of_atoms": 0.625, "formation_energy_eV_per_atom": -0.433, "structure_is_by_analogy": true}, {"formula": "CuGa", "space_group": "C2/m", "share_of_atoms": 0.375, "formation_energy_eV_per_atom": -0.116, "structure_is_from": "our own calculations"}], "energy_above_that_mixture_meV_per_atom": 33}, "structure": {"cell": {"a": 3.96, "b": 7.094, "c": 9.697}, "sites": [["Ca", "2a", 0, 0, 0], ["Cu", "4j", 0.5, 0, 0.2534], ["Ga", "2d", 0.5, 0, 0.5], ["Ga", "8l", 0, 0.1914, 0.3513]], "relaxed_in": "r²SCAN", "before_relaxation": {"source": "a calculated one from the Open Quantum Materials Database", "space_group": "Immm", "cell": {"a": 3.975, "b": 7.226, "c": 9.745}, "sites": [["Ca", "2a", 0, 0, 0], ["Cu", "4j", 0.5, 0, 0.2498], ["Ga", "2d", 0.5, 0, 0.5], ["Ga", "8l", 0, 0.1924, 0.3526]]}}, "notes_on_the_results": {"notes": ["The relaxed crystal is itself among the listed phases, one from Alexandria.", "No moments survive from a start with parallel spins."]}, "run_times": {"relaxation_and_ground_state": ["The learned potential PET-MAD, first guess at the structure, which DFT may not use (8 atoms): 13 s on 4 vCPUs (Intel Xeon).", "r²SCAN single point, 4 runs (8 atoms): from 8 s (288 k-points, light settings) to 16 s (640 k-points) on 4 vCPUs, summing to 46 s.", "r²SCAN relaxation, 2 runs (8 atoms, 5 steps): 10 s (288 k-points) and 12 s (640 k-points) on 16 vCPUs (AMD EPYC).", "r²SCAN single point with band energies (8 atoms, 320 k-points, bands at 286 k-points): 14 s on 16 vCPUs (AMD EPYC).", "Together these used 14 vCPU-minutes."]}}